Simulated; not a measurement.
{"formula": "CuPd3F9", "space_group": "Cc", "property": "relaxed structure and formation energy", "method": {"name": "r²SCAN", "program": "dft", "known_error": "On oxides and halides in our tests, it missed measured formation enthalpies by 0.07 eV per atom and volumes by 1% on average. Its competing phases and elements may have used any of our builds. Put on one zero, their energies agreed within 0.13 meV per atom in nine of ten, but about one magnetic run in fifty ended in another state."}, "notes": ["The hull is built from a list of measured and predicted phases of these elements, in the same method. Most of those were relaxed by a learned potential and then loosely by DFT, which in a few left the potential's cell as it was.", "In our tests the cohesive energies of 22 transition metals missed by 0.4 eV per atom on average, and a compound carries its elements' errors in proportion.", "A label such as Pd1 counts that element's sites, in the structure's order.", "The formation energy is relative to fcc Cu, fcc Pd (ferromagnetic in r²SCAN, unlike the real metal; the moments lower that metal by about 10 meV per Pd atom) and F₂ molecules.", "Our list of phases has no other structure of this formula, so none was compared.", "Its gap is called direct or indirect in the zone of the magnetic cell, which is twice as large as the crystal's primitive cell and folds its bands.", "r²SCAN can choose the wrong magnetic order, or give one to a crystal that really has none."], "caution": "Some of these results are doubtful; see the notes after them.", "values": {"formation_energy_eV_per_atom": -1.395, "energy_above_hull_meV_per_atom": 136, "cohesive_energy_eV_per_atom": 3.25, "band_gap_eV": 0.71, "gap_is_direct": false, "least_direct_gap_eV": 0.74, "density_g_per_cm3": 4.82, "volume_Å3_per_atom": 14.68, "magnetic_order": "antiferromagnetic", "kind_of_order_is_decided_in_this_method": true, "net_moment_μB_per_formula_unit": 0.0, "dimensions_of_bonding": 3, "is_polar": true, "nearest_neighbours_Å": {"Cu–F": 1.88, "Pd–F": 1.89}, "neighbours": {"Cu": "6 F (5 at 1.88 to 2.23 and 1 at 2.79 Å)", "Pd1": "6 F at 1.89 to 2.22 Å [PdF₆ octahedron, uneven bonds, angles 81 to 104°]", "Pd2": "4 F at 1.93 to 2.03 Å [PdF₄ square, angles 86 to 96°]", "Pd3": "6 F (4 at 1.97 to 2.10 and 2 at 2.51 to 2.66 Å) [1 more F at 2.93 Å]", "F1 and F6": "1 Cu at 2.02 to 2.23 Å and 2 Pd at 1.96 to 2.10 Å", "F2 and F7": "1 Cu at 1.88 Å and 1 Pd at 1.99 to 2.03 Å (Cu–F–Pd 139 to 140°)", "F3": "2 Pd at 1.99 Å (126° apart)", "F4": "2 Pd at 1.97 and 2.17 Å (146° apart) and 1 Cu at 2.79 Å", "F5": "2 Pd at 1.93 and 2.22 Å (119° apart)", "F8": "1 Cu at 1.90 Å and 2 Pd at 1.98 and 2.66 Å", "F9": "2 Pd at 1.89 and 2.51 Å (112° apart)"}, "shortest_distances_of_other_pairs_Å": {"Cu–Pd": 3.02, "Pd–Pd": 3.49}, "lowest_mixture_of_other_formulas": [{"formula": "PdF2", "space_group": "Pa-3", "share_of_atoms": 0.462, "formation_energy_eV_per_atom": -1.412, "structure_is_from": "the Materials Project"}, {"formula": "PdF3", "space_group": "R-3", "share_of_atoms": 0.308, "formation_energy_eV_per_atom": -1.483, "structure_is_from": "our own calculations"}, {"formula": "CuF2", "space_group": "P2_1/c", "share_of_atoms": 0.231, "formation_energy_eV_per_atom": -1.833, "structure_is_from": "the Materials Project"}], "energy_above_that_mixture_meV_per_atom": 136}, "structure": {"cell": {"a": 10.523, "b": 7.255, "c": 10.284, "beta": 103.45}, "sites": [["Cu", "4a", 0, 0.0145, 0], ["Pd", "4a", 0.0075, 0.3347, 0.2431], ["Pd", "4a", 0.1954, 0.2542, 0.8118], ["Pd", "4a", 0.3612, 0.2916, 0.1727], ["F", "4a", 0.0541, 0.158, 0.6575], ["F", "4a", 0.0686, 0.1409, 0.3867], ["F", "4a", 0.0892, 0.4583, 0.8609], ["F", "4a", 0.1742, 0.2515, 0.1656], ["F", "4a", 0.3179, 0.0719, 0.7787], ["F", "4a", 0.3291, 0.3253, 0.9704], ["F", "4a", 0.4128, 0.3177, 0.3704], ["F", "4a", 0.4184, 0.362, 0.6221], ["F", "4a", 0.4602, 0.0058, 0.1016]], "relaxed_in": "r²SCAN", "before_relaxation": {"source": "a calculated one from the Alexandria database", "space_group": "Cc", "cell": {"a": 10.63, "b": 7.465, "c": 10.527, "beta": 102.76}, "sites": [["Cu", "4a", 0, 0.0084, 0], ["Pd", "4a", 0.0029, 0.3372, 0.2443], ["Pd", "4a", 0.1919, 0.2616, 0.8169], ["Pd", "4a", 0.3606, 0.2943, 0.175], ["F", "4a", 0.0568, 0.166, 0.6605], ["F", "4a", 0.0671, 0.1497, 0.3861], ["F", "4a", 0.0808, 0.4585, 0.8628], ["F", "4a", 0.1723, 0.2722, 0.1741], ["F", "4a", 0.3187, 0.0836, 0.7887], ["F", "4a", 0.3217, 0.3365, 0.9751], ["F", "4a", 0.4167, 0.3258, 0.3679], ["F", "4a", 0.4233, 0.3617, 0.6238], ["F", "4a", 0.4431, 0.0143, 0.1086]]}}, "notes_on_the_results": {"notes": ["DFT reaches this structure both by itself and after a learned potential has taken the relaxation's first steps. No distortion of lower symmetry was looked for, except any that an order of spins or orbitals brings, so the crystal may be unstable against one.", "Through its 6 F, Cu shares a face with 1 Pd, an edge with 1 Pd, and corners with 5 Pd. Through its 6 F, Pd1 shares an edge with 1 Cu, and corners with 1 Cu and 5 Pd (Pd–F–Pd 112 to 146°). Through its 4 F, Pd2 shares corners with 2 Cu and 4 Pd (Pd–F–Pd 115 to 137°). Through its 6 F, Pd3 shares a face with 1 Cu, and corners with 2 Cu and 5 Pd (Pd–F–Pd 112 to 146°).", "The PdF₂ in the mixture lies 2 meV per atom below its usual form, which is in space group P4_2/mnm (COD 2310524).", "Without a U, the gap in r²SCAN of a compound with moments on an open d shell can be several times too narrow."]}, "run_times": {"relaxation_and_ground_state": ["The learned potential PET-MAD, first guess at the structure, which DFT may not use (26 atoms): 16 s on 4 vCPUs (AMD EPYC).", "r²SCAN single point, 18 runs (spin-polarised): from 14 s (26 atoms, 36 k-points, light settings) to 69 s (52 atoms, 54 k-points) on 16 vCPUs (AMD EPYC), summing to 9.4 min.", "r²SCAN single point (26 atoms, 30 k-points, light settings): 25 s on 4 vCPUs (AMD EPYC).", "r²SCAN relaxation, 3 runs (spin-polarised): from 49 s (26 atoms, 30 k-points, 9 steps) to 89 s (52 atoms, 24 k-points, 8 steps) on 16 vCPUs (AMD EPYC), summing to 3.3 min.", "r²SCAN single point with band energies, 2 runs (52 atoms, 54 k-points, spin-polarised): 2.2 min (bands at 40 k-points) and 3.1 min (bands at 86 k-points) on 16 vCPUs (AMD EPYC).", "Together these used 4.8 vCPU-hours."]}}